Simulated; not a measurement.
{"property": "core-level binding energies and their shifts (XPS)", "surface": "bare TiN(100)", "species": "HCHO (formaldehyde), adsorbed whole. Its O is bonded to 1 Ti of the surface; its C is bonded to 1 Ti of the surface.", "structure_from": "r²SCAN+rVV10 in our DFT code relaxed it, after a search with a learned potential. It's the lowest structure found in which the adsorbate stays whole, and its reactions, which may lead lower, weren't searched for. In that functional it lies at -1.67 eV from the clean slab and the free adsorbate.", "series": ["Core levels after adsorption of aldehydes and ketones on bare TiN(100), changing the groups on the carbonyl", "Core levels after adsorption of HCHO on the metals, nitrides and oxides that meet in selective deposition, changing the surface"], "slab": "The slab was cut from the bulk crystal, with 4 atomic layers. The lowest 2 are held at the bulk's places. Here its cell has 52 Ti, 52 N, C, O and 2 H in all, on 1.16 nm², which makes 0.86 of the added species per nm².", "definition": "A binding energy is the energy that takes one electron out of that atom's core shell, with the other electrons relaxed and the nuclei held, as in the main line of an X-ray photoelectron spectrum (XPS). It counts from the Fermi level. For a shift from a gas, the clean face's work function is added. A shift is this line less the other, so that a positive one is a higher binding energy. Its initial-state part is the change in the depth of the shell's Kohn–Sham level without a hole, and its final-state part is the rest, which is negative where the hole is better screened. Satellites, multiplets and vibrations are left out.", "method": "Plane-wave PAW DFT in VASP 6.6.1, in r²SCAN, RPBE and PBEsol, all on that one structure, with a cutoff of 450 eV, real-space projectors, Gaussian smearing of 0.15 eV, a Γ-centred 3×3 mesh, and the Coulomb kernel cut off across the vacuum. The PAW files are Ti_sv, N_GW, C, O and H. Each energy is the difference of two self-consistent total energies, with and without the hole (ΔSCF). The hole is spherical and has no spin, and the rest of the core is frozen. The runs have no spin. The electron goes to the Fermi level. Our own classical correction, for a charge and its mirror image with the calculated dipole, takes out the repulsion of the hole's periodic images. Charges are Bader's, from critic2, and count the hole's own. They're only a rough guide to a shift, since a hole makes its atom's basin swell, and the border between two atoms of one element moves easily. So a species' gain of Bader electrons overstates what the hole draws from the slab, most of all where its atom is bonded to the surface. A bond here is a distance within about 0.4 Å of the sum of two covalent radii.", "scale": "The calculation gives only differences, so each functional is made to match one measured line of each element, which no shift depends on: O 1s at 539.9 eV in H2O gas (as given by Ozaki et al., 2016); C 1s at 290.84 eV in CH4 gas (as given by Wang and Chong, 2025); Ti 2p3/2 at 453.8 eV from the Fermi level in titanium (as given by the X-Ray Data Booklet); N 1s at 405.52 eV in NH3 gas (as given by Jana and Herbert, 2023).", "known_errors": "Our lab check was on faces of metals, clean and with atoms or small molecules. r²SCAN missed 19 measured shifts of the substrate's own top atoms by 0.07 eV on average, or 20% of their mean size (RPBE by 0.06 eV and PBEsol by 0.06 eV), and by 0.1 at most, and had the right sign in 15 of the 15 of 0.2 eV or more. It missed 34 binding energies by 0.20 eV on average, or 0.05% (RPBE by 0.26 eV and PBEsol by 0.27 eV), and by 0.7 at most. In a change of those from one species or surface to another it missed by 0.29 eV, or 23% of the changes' mean size. That met our own marks. It had no case like this one, with such a species on this sort of substrate, so these values' errors may be larger. The scale of Ti is set in a metallic crystal, and carries over to other materials less well. On such scales r²SCAN's binding energies of gases were off from measurements by -0.1 to +0.1 eV for Sn, -1.2 to -0.3 eV for Ti, -1.1 to -0.3 eV for Cr, +0.3 to +0.4 eV for Fe and +0.2 to +0.9 eV for Co (at most 0.3%), and no other element was tested. A distance between such a line and another element's has that error too, and shifts between like compounds should be surer. On the molecules by which we chose the PAW files, r²SCAN's shifts differed on average from those of all-electron PySCF, whose whole core relaxes, by 0.03 eV for O (2%; 8 molecules; 0.05 eV in the final-state part alone), 0.05 eV for C (1%; 10 molecules; 0.03 eV in the final-state part alone), 0.09 eV for Ti (3%; 3 molecules; 0.10 eV in the final-state part alone) and 0.04 eV for N (1%; 8 molecules; 0.02 eV in the final-state part alone). In tests on Al, Cu or Ru, a line moved by 0.02 eV on average and 0.07 at most with the holes twice as far apart, at the same coverage (6 holes, in PBEsol); by 0.01 eV on average and 0.02 at most with a finer k-mesh (6 holes, in PBEsol); by 0.04 eV on average and 0.14 at most with a cutoff of 600 eV and exact projectors (6 holes, in r²SCAN). At the top of a tall species the holes' distance moved one by 0.11 eV. No thicker slab of a metal was tested. No shift of a surface species from a free molecule was checked against measurements, and such a one also has the error of the face's vacuum level. The lines are for this coverage, and include the field of the species in the other cells. In three PBEsol tests outside metals, a quarter of the coverage moved a line by 0.14 to 0.37 eV, or 14 to 27% of the species' change to the vacuum level. A line also depends on its structure: bonds 0.02 Å shorter moved one molecule's Hf 4f by 0.22 eV.", "substrate": {"about": "Its own lines are of a hole in a supercell of 128 atoms of the bulk crystal, at the slab's calculated lattice. The scales' crystals have lattices of their own, so even a pure metal's line can differ a little from the one that sets its scale.", "binding_energy_eV": {"Ti 2p3/2": {"r²SCAN": 454.73, "RPBE": 454.75, "PBEsol": 454.76}, "N 1s": {"r²SCAN": 397.22, "RPBE": 397.22, "PBEsol": 397.43}}, "clean_face's_work_function_eV": {"r²SCAN": 2.71, "RPBE": 2.63, "PBEsol": 2.91}, "work_function_with_the_species_in_r²SCAN_eV": 3.28}, "lines": [{"line": "O 1s", "atom": "O1", "which_is": "O in HCHO, bonded to C, and to Ti of the surface", "atoms_like_it_with_itself": 1, "bond_lengths_ang": {"C": [1.43], "surface Ti": [1.82]}, "height_over_the_clean_face's_outermost_heavy_atom_ang": 1.9, "binding_energy_eV": {"r²SCAN": 530.54, "RPBE": 530.51, "PBEsol": 530.64}, "shifts": [{"from": "free HCHO's O bonded to C", "eV": {"r²SCAN": -6.19, "RPBE": -6.32, "PBEsol": -6.06}, "initial-state_part_in_r²SCAN_eV": -1.83, "final-state_part_in_r²SCAN_eV": -4.36}], "in_r²SCAN": {"bader_charge_without_and_with_the_hole_e": [-1.09, -0.71], "species'_gain_of_bader_electrons_with_the_hole": 0.62, "correction_for_the_hole's_images_already_included_eV": -0.02}}, {"line": "C 1s", "atom": "C2", "which_is": "C in HCHO, bonded to 2 H and O, and to Ti of the surface", "atoms_like_it_with_itself": 1, "bond_lengths_ang": {"H": [1.1, 1.1], "O": [1.43], "surface Ti": [2.24]}, "height_over_the_clean_face's_outermost_heavy_atom_ang": 2.1, "binding_energy_eV": {"r²SCAN": 284.38, "RPBE": 284.36, "PBEsol": 284.41}, "shifts": [{"from": "free HCHO's C bonded to 2 H and O", "eV": {"r²SCAN": -7.55, "RPBE": -7.49, "PBEsol": -7.28}, "initial-state_part_in_r²SCAN_eV": -3.38, "final-state_part_in_r²SCAN_eV": -4.17}], "in_r²SCAN": {"bader_charge_without_and_with_the_hole_e": [0.18, -0.61], "species'_gain_of_bader_electrons_with_the_hole": 0.6, "correction_for_the_hole's_images_already_included_eV": -0.04}}, {"line": "Ti 2p3/2", "atom": "Ti3", "which_is": "surface Ti bonded to 5 N, and to C of the species", "atoms_like_it_with_itself": 1, "bond_lengths_ang": {"N": [2.12, 2.12, 2.15, 2.15, 2.19], "species C": [2.24]}, "height_over_the_clean_face's_outermost_heavy_atom_ang": 0.1, "binding_energy_eV": {"r²SCAN": 455.03, "RPBE": 454.95, "PBEsol": 454.92}, "shifts": [{"from": "the substrate's own line", "eV": {"r²SCAN": 0.3, "RPBE": 0.2, "PBEsol": 0.16}, "initial-state_part_in_r²SCAN_eV": 0.25, "final-state_part_in_r²SCAN_eV": 0.05}], "in_r²SCAN": {"bader_charge_without_and_with_the_hole_e": [1.89, 1.52], "correction_for_the_hole's_images_already_included_eV": 0.0}}, {"line": "Ti 2p3/2", "atom": "Ti4", "which_is": "surface Ti bonded to 5 N, and to O of the species", "atoms_like_it_with_itself": 1, "bond_lengths_ang": {"N": [2.13, 2.13, 2.16, 2.16, 2.3], "species O": [1.82]}, "height_over_the_clean_face's_outermost_heavy_atom_ang": 0.2, "binding_energy_eV": {"r²SCAN": 455.48, "RPBE": 455.4, "PBEsol": 455.37}, "shifts": [{"from": "the substrate's own line", "eV": {"r²SCAN": 0.76, "RPBE": 0.65, "PBEsol": 0.61}, "initial-state_part_in_r²SCAN_eV": 0.56, "final-state_part_in_r²SCAN_eV": 0.2}], "in_r²SCAN": {"bader_charge_without_and_with_the_hole_e": [2.01, 1.65], "correction_for_the_hole's_images_already_included_eV": 0.0}}], "agreement_of_the_functionals": {"shifts_whose_sign_they_agree_on": 4, "shifts_whose_sign_they_disagree_on": 0, "their_mean_span": "0.20 eV, or 5% of the shifts' mean size"}, "clean_face's_top_atoms'_binding_energies_in_r²SCAN_eV": ["Ti bonded to 5 N, 0.2 Å deep: 454.80", "Ti bonded to 6 N, 2.2 Å deep: 454.55"], "structure": {"about": "In Å, with z along the outward normal. The atoms with lines are numbered, and the rest of the species and the slab's nearest atoms follow.", "cell_ang": [[10.77, 0.0, 0.0], [0.0, 10.77, 0.0], [0.0, 0.0, 20.0]], "atoms": ["O1 0.00 0.00 0.00", "C2 1.18 -0.78 0.19", "Ti3 1.95 -1.30 -1.84", "Ti4 -0.51 0.34 -1.72", "H 1.90 -0.19 0.78", "H 0.91 -1.67 0.78", "N 4.03 -0.89 -1.90", "N 2.37 -3.38 -1.90", "N -2.59 -0.07 -1.92", "N -0.93 2.42 -1.92", "N -0.13 -1.77 -2.03", "N 1.58 0.80 -2.03", "N 1.96 -1.31 -4.03", "N -0.52 0.35 -4.02", "Ti 4.44 -2.96 -2.05", "Ti 3.63 1.18 -2.07", "Ti -3.00 2.00 -2.06", "Ti 0.30 -3.81 -2.07", "Ti -2.18 -2.14 -2.07", "Ti 1.14 2.84 -2.07", "Ti -0.09 -1.70 -4.08", "Ti 2.38 -3.36 -4.07", "Ti 1.53 0.73 -4.08", "Ti 4.01 -0.90 -4.07", "Ti -2.56 -0.06 -4.07", "Ti -0.93 2.39 -4.07"]}, "run_times": ["the ground state of a slab in VASP, in PBEsol and then RPBE and then r²SCAN (108 atoms): 3,499 s on 16 vCPUs (AMD EPYC).", "a core hole of a slab in VASP, in PBEsol and then RPBE and then r²SCAN, 4 runs (108 atoms): 2,961 to 4,470 s each on 16 vCPUs (AMD EPYC)."]}